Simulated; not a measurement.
{"material": "amorphous SiO₂/largely crystalline HfO₂ with an oxide layer of 50% Ga and 50% Yb", "family": "dipole layers between amorphous silica and largely crystalline hafnia", "design": {"dopant": "Ga", "codopant": "Yb", "share": 50}, "added_cations_1e14_per_cm2": {"Ga": 3.63, "Yb": 3.63}, "method": "Learned potentials made this structure. NEP89 quenched the two films, and PET-MAD relaxed them, and then, with every mass set to 25 u, melted the middle of the stack at 5000 K, held it at 3200 K for 4.5 ps, cooled it to 1400 K in 9 ps and then to 100 K, and relaxed it. r²SCAN in VASP at 420 eV (PAW, Γ point, dipole correction) then relaxed it for up to 12 steps, towards 0.12 eV/Å. Atoms tagged 0 stayed where the potentials put them, and those tagged 2 moved as one body. A threshold shift is the vacuum step of a blank, which is the same stack with a layer of HfO₂, less this stack's. The learned potential is poor for open 4f shells, so it melted Lu in place of Yb, and only the DFT relaxation tells the two apart. There Yb is trivalent, with its 4f electrons held in the core, so their levels are left out of the gap. Our DFT code has no PAW file of Eu, Gd or Yb with 4f in the core, so VASP calculated these cells. The undoped ones are our DFT code's.", "check_against_measurements": "This method missed its check: for six elements, differences between mean shifts were 0.32 V off, where 0.25 was allowed and predicting no change gives 0.44. That supports a large change's direction, and not its size. The other quantities are unchecked. No measured shift was compared for Ga. No measured shift was compared for Yb.", "limits": "There is no silicon channel, gate metal or fixed charge, and the layer was put at the interface by hand. The potentials have no explicit long-range electrostatics. PET-MAD's energies favour large dipoles more than r²SCAN's do, so it probably exaggerates differences between layers. The slab's free faces can set its gap. The melt's height is fixed by an assumed volume for each oxide, which the added thickness mostly repeats.", "note": "This is one small glass. Its step scatters from glass to glass by 0.6 to 1.2 V, depending on the layer, so only the mean of many is a prediction. A state's shares are of its weight inside VASP's PAW spheres, and another division would give other shares.", "zero_of_the_shifts": "The blank only adds HfO₂ to HfO₂, which should shift nothing, yet its vacuum step lies 0.26 ± 0.05 V from that of the stack with no layer, for an unknown cause. So the zero of these shifts is unsure by about that much, and those from the blank were mostly more negative than the measured ones.", "threshold_shift_of_all_cells_V": {"mean": 0.029, "standard_error": 0.077, "cells": 128, "mean_from_the_stack_with_no_layer": 0.294}, "r2SCAN": {"vacuum_step_hafnia_less_silica_eV": -0.939, "slab_gap_eV": 4.302, "highest_filled_state_shares": {"Si": 0.0, "O": 0.9, "Hf": 0.07, "Ga": 0.0, "Yb": 0.02}, "lowest_empty_state_shares": {"Si": 0.0, "O": 0.13, "Hf": 0.86, "Ga": 0.0, "Yb": 0.0}, "threshold_shift_V": -0.302, "largest_force_left_eV_per_angstrom": 0.438, "dopants": {"Ga": {"effective_coordination_number": 4.72, "oxygen_bond_angstrom": 1.92, "share_of_its_oxygens_on_Si": 0.44, "share_of_its_oxygens_on_Hf": 0.5}, "Yb": {"effective_coordination_number": 5.15, "oxygen_bond_angstrom": 2.195, "share_of_its_oxygens_on_Si": 0.45, "share_of_its_oxygens_on_Hf": 0.65}}, "Si_O_Si_bridges": 39, "oxygens_on_one_Si": 17, "O_O_bonds": 0}, "structure_from_the_learned_potentials": {"cell_angstrom": [10.5, 10.5, 29.0], "elements": "Si Si O O O O Si Si O Si Si Si O O Si O O O O O Si Si Si O Si Si O O Si Si O Si O O O O O Si Si O O O O O O O O O O O Si O Si O O O Si O O O Si O O O O O O O O Si Si O O O O O Hf Hf Hf O O O Hf O O O O O Hf O Hf O Hf O O O O Hf O O Hf O Hf Hf Hf O O Hf Hf O Hf O O O O O Hf O O O O O Hf Hf Hf O Hf O Hf O O O O O O Hf O O O O O Hf O Hf Ga Yb O Yb Ga Ga O Yb O O O Yb Ga O O O O O O O", "tags": "11101110100010000010101010011111000100001110011001001010010111100110010111211111121212222121212112221222111211222212111221212112221111222222112111111111111111111111", "positions_angstrom": [[1.938, 1.748, 10.7], [8.092, 1.084, 9.252], [1.848, 5.719, 9.614], [2.651, 1.291, 7.278], [5.008, 5.822, 12.948], [7.954, 8.048, 13.149], [4.527, 7.384, 13.092], [8.625, 1.405, 6.168], [6.215, 4.359, 11.169], [2.862, 2.906, 7.208], [1.826, 6.92, 8.561], [10.411, 3.842, 6.119], [4.601, 3.001, 12.83], [6.499, 3.457, 7.442], [7.624, 4.631, 7.486], [4.256, 3.054, 6.287], [7.015, 5.874, 6.662], [8.949, 10.359, 5.746], [5.496, 8.443, 12.234], [7.37, 8.236, 5.62], [9.104, 0.469, 11.91], [3.783, 0.12, 7.315], [2.544, 4.305, 9.961], [3.461, 9.398, 6.284], [7.12, 8.726, 11.946], [7.291, 8.768, 8.826], [8.755, 1.414, 7.812], [7.805, 2.698, 16.176], [9.222, 1.782, 15.907], [7.525, 3.99, 10.334], [7.513, 10.353, 12.087], [4.865, 4.421, 12.078], [2.096, 7.242, 5.415], [6.136, 8.044, 7.936], [7.091, 1.838, 5.682], [10.37, 6.591, 11.461], [9.135, 4.276, 7.031], [0.604, 6.722, 5.902], [6.324, 7.329, 6.473], [3.176, 3.6, 8.667], [0.206, 4.442, 13.078], [10.048, 9.749, 12.426], [7.431, 2.424, 9.908], [7.843, 4.937, 9.05], [9.776, 2.42, 5.537], [7.406, 8.216, 10.381], [1.655, 8.333, 9.448], [1.421, 3.504, 6.702], [3.222, 7.095, 7.738], [8.805, 4.328, 11.275], [3.409, 7.758, 6.26], [8.639, 8.682, 7.867], [6.519, 3.842, 16.278], [4.869, 7.239, 5.751], [2.898, 9.594, 11.344], [10.0, 7.893, 5.637], [8.78, 8.806, 6.219], [3.536, 1.743, 10.507], [7.026, 10.352, 9.074], [5.419, 3.633, 15.183], [9.994, 5.149, 11.894], [7.064, 5.337, 16.456], [1.346, 3.268, 10.435], [5.224, 0.85, 7.091], [3.758, 9.966, 8.776], [9.51, 1.834, 12.644], [3.62, 4.68, 11.071], [0.204, 5.249, 5.282], [0.657, 6.54, 7.52], [2.498, 9.757, 9.789], [5.748, 2.313, 6.57], [9.233, 0.623, 10.289], [3.355, 4.489, 18.876], [6.371, 2.298, 20.083], [8.0, 2.367, 23.713], [2.894, 7.352, 12.848], [2.081, 5.92, 18.187], [5.107, 3.894, 19.572], [5.174, 7.722, 19.595], [3.94, 2.104, 19.567], [4.15, 0.841, 14.484], [2.75, 5.871, 23.706], [10.28, 7.812, 19.563], [10.442, 2.37, 23.656], [6.378, 9.312, 20.097], [8.002, 5.865, 23.708], [2.744, 9.37, 23.71], [10.396, 7.622, 21.699], [9.147, 7.618, 23.285], [2.193, 3.347, 14.217], [6.56, 9.366, 22.185], [9.203, 9.495, 18.999], [9.148, 0.616, 23.288], [8.153, 4.211, 18.698], [7.673, 4.113, 21.896], [1.106, 9.436, 20.061], [2.71, 9.016, 16.266], [3.894, 0.618, 23.286], [5.146, 0.617, 21.701], [7.675, 0.614, 21.9], [2.521, 9.314, 18.302], [5.147, 7.616, 21.699], [3.894, 7.619, 23.283], [3.896, 4.119, 23.287], [5.199, 0.445, 19.491], [5.914, 3.361, 17.76], [3.598, 7.264, 18.41], [1.31, 5.871, 22.18], [7.631, 9.189, 17.488], [6.024, 5.772, 19.866], [6.56, 5.865, 22.184], [7.674, 7.618, 21.897], [5.146, 4.117, 21.702], [10.398, 0.618, 21.7], [4.246, 10.476, 17.654], [10.443, 5.87, 23.653], [4.555, 9.829, 15.731], [1.781, 1.479, 12.32], [1.09, 2.416, 20.035], [2.424, 7.622, 21.891], [2.425, 0.621, 21.894], [8.928, 8.388, 16.254], [6.559, 2.364, 22.186], [2.382, 2.508, 18.411], [1.308, 9.371, 22.18], [9.07, 2.112, 19.904], [10.392, 0.65, 19.475], [10.438, 9.371, 23.655], [1.311, 2.37, 22.182], [2.749, 2.37, 23.711], [1.974, 5.646, 16.144], [6.469, 9.625, 15.93], [8.976, 6.535, 18.976], [1.531, 0.635, 18.171], [5.185, 9.366, 23.653], [9.147, 4.115, 23.283], [5.191, 2.366, 23.659], [5.193, 5.87, 23.659], [7.996, 9.367, 23.718], [2.425, 4.12, 21.896], [0.999, 5.931, 19.973], [7.734, 2.271, 18.445], [10.397, 4.116, 21.697], [9.22, 8.992, 14.418], [3.894, 2.74, 14.759], [10.064, 4.149, 19.58], [0.94, 4.02, 17.843], [1.082, 8.249, 12.023], [0.579, 2.619, 13.366], [7.47, 5.893, 18.165], [6.552, 7.612, 18.072], [2.27, 7.408, 15.013], [10.429, 2.714, 15.296], [4.462, 7.999, 14.617], [0.498, 8.093, 14.135], [4.003, 0.874, 12.299], [1.482, 3.816, 15.888], [1.412, 0.501, 9.759], [9.458, 1.422, 17.5], [9.067, 0.435, 15.052], [2.959, 2.741, 16.523], [6.812, 0.493, 18.204], [1.078, 7.755, 18.028], [3.863, 9.37, 19.841]]}, "structure_after_r2SCAN": {"cell_angstrom": [10.5, 10.5, 29.0], "elements": "Si Si O O O O Si Si O Si Si Si O O Si O O O O O Si Si Si O Si Si O O Si Si O Si O O O O O Si Si O O O O O O O O O O O Si O Si O O O Si O O O Si O O O O O O O O Si Si O O O O O Hf Hf Hf O O O Hf O O O O O Hf O Hf O Hf O O O O Hf O O Hf O Hf Hf Hf O O Hf Hf O Hf O O O O O Hf O O O O O Hf Hf Hf O Hf O Hf O O O O O O Hf O O O O O Hf O Hf Ga Yb O Yb Ga Ga O Yb O O O Yb Ga O O O O O O O", "tags": "11101110100010000010101010011111000100001110011001001010010111100110010111211111121212222121212112221222111211222212111221212112221111222222112111111111111111111111", "positions_angstrom": [[1.985, 1.683, 10.688], [8.161, 1.022, 9.269], [1.939, 5.72, 9.62], [2.651, 1.291, 7.278], [5.137, 5.497, 12.993], [8.145, 7.654, 13.026], [4.706, 7.068, 13.092], [8.625, 1.405, 6.168], [6.154, 4.202, 11.03], [2.862, 2.906, 7.208], [1.826, 6.92, 8.561], [10.411, 3.842, 6.119], [4.718, 2.727, 12.794], [6.499, 3.457, 7.442], [7.624, 4.631, 7.486], [4.256, 3.054, 6.287], [7.015, 5.874, 6.662], [8.949, 10.359, 5.746], [5.658, 8.12, 12.236], [7.37, 8.236, 5.62], [9.223, 0.178, 11.915], [3.783, 0.12, 7.315], [2.549, 4.266, 9.985], [3.461, 9.398, 6.284], [7.262, 8.447, 11.929], [7.291, 8.768, 8.826], [8.755, 1.414, 7.812], [8.078, 2.051, 16.193], [9.497, 1.198, 15.905], [7.555, 3.945, 10.317], [7.656, 10.051, 12.154], [4.9, 4.164, 12.058], [2.096, 7.242, 5.415], [6.136, 8.044, 7.936], [7.091, 1.838, 5.682], [10.588, 6.287, 11.562], [9.135, 4.276, 7.031], [0.604, 6.722, 5.902], [6.324, 7.329, 6.473], [3.176, 3.6, 8.667], [0.229, 4.1, 13.159], [10.192, 9.432, 12.34], [7.565, 2.383, 9.904], [7.843, 4.937, 9.05], [9.776, 2.42, 5.537], [7.468, 8.112, 10.317], [1.625, 8.312, 9.428], [1.421, 3.504, 6.702], [3.222, 7.095, 7.738], [8.76, 4.28, 11.354], [3.409, 7.758, 6.26], [8.639, 8.682, 7.867], [6.814, 3.197, 16.299], [4.869, 7.239, 5.751], [2.963, 9.444, 11.298], [10.0, 7.893, 5.637], [8.78, 8.806, 6.219], [3.58, 1.65, 10.491], [7.026, 10.352, 9.074], [5.713, 3.011, 15.197], [10.066, 4.89, 11.994], [7.374, 4.682, 16.491], [1.363, 3.199, 10.435], [5.224, 0.85, 7.091], [3.758, 9.966, 8.776], [9.609, 1.528, 12.682], [3.583, 4.514, 11.165], [0.204, 5.249, 5.282], [0.657, 6.54, 7.52], [2.499, 9.71, 9.774], [5.748, 2.313, 6.57], [9.259, 0.437, 10.292], [3.707, 3.805, 18.869], [6.726, 1.613, 20.073], [8.379, 1.648, 23.685], [3.086, 7.098, 12.823], [2.474, 5.266, 18.196], [5.439, 3.2, 19.576], [5.557, 7.043, 19.582], [4.293, 1.43, 19.577], [4.352, 0.379, 14.41], [3.129, 5.153, 23.678], [10.649, 7.122, 19.546], [10.82, 1.651, 23.628], [6.737, 8.622, 20.088], [8.381, 5.147, 23.68], [3.122, 8.652, 23.682], [10.774, 6.904, 21.671], [9.525, 6.9, 23.258], [2.387, 2.95, 14.246], [6.938, 8.648, 22.157], [9.579, 8.79, 18.948], [9.526, -0.103, 23.26], [8.525, 3.517, 18.682], [8.052, 3.395, 21.868], [1.471, 8.737, 20.048], [2.983, 8.501, 16.286], [4.272, -0.1, 23.258], [5.525, -0.102, 21.673], [8.054, -0.104, 21.872], [2.866, 8.657, 18.316], [5.525, 6.898, 21.671], [4.273, 6.901, 23.255], [4.275, 3.4, 23.259], [5.55, -0.225, 19.491], [6.237, 2.685, 17.779], [3.974, 6.602, 18.408], [1.689, 5.153, 22.152], [7.937, 8.561, 17.446], [6.392, 5.077, 19.842], [6.939, 5.147, 22.156], [8.053, 6.9, 21.87], [5.525, 3.399, 21.675], [10.776, -0.1, 21.672], [4.531, 9.932, 17.669], [10.822, 5.152, 23.625], [4.785, 9.385, 15.715], [1.848, 1.301, 12.279], [1.454, 1.725, 20.014], [2.803, 6.904, 21.863], [2.804, -0.097, 21.866], [9.184, 7.839, 16.135], [6.938, 1.646, 22.158], [2.743, 1.814, 18.414], [1.686, 8.653, 22.152], [9.429, 1.403, 19.879], [10.734, -0.046, 19.459], [10.817, 8.653, 23.627], [1.689, 1.652, 22.154], [3.128, 1.652, 23.683], [2.274, 5.114, 16.166], [6.673, 9.056, 15.977], [9.356, 5.818, 19.011], [1.859, -0.038, 18.183], [5.564, 8.648, 23.625], [9.526, 3.397, 23.255], [5.57, 1.648, 23.631], [5.571, 5.152, 23.631], [8.374, 8.649, 23.69], [2.804, 3.402, 21.868], [1.386, 5.247, 19.96], [8.077, 1.604, 18.446], [10.775, 3.398, 21.669], [9.437, 8.534, 14.331], [4.105, 2.287, 14.764], [10.432, 3.462, 19.571], [1.29, 3.369, 17.853], [1.294, 7.988, 11.996], [0.682, 2.288, 13.429], [7.818, 5.214, 18.2], [6.938, 6.959, 18.07], [2.47, 6.931, 15.028], [10.671, 2.189, 15.331], [4.665, 7.586, 14.638], [0.754, 7.761, 14.089], [4.065, 0.67, 12.251], [1.737, 3.267, 15.965], [1.433, 0.455, 9.744], [9.77, 0.752, 17.463], [9.333, -0.094, 14.977], [3.233, 2.137, 16.51], [7.148, -0.179, 18.222], [1.449, 7.084, 18.023], [4.25, 8.686, 19.806]]}, "run_times": ["melt and quench of 2 cells with the learned potential PET-MAD, 64 runs (164 atoms): 2,583 to 5,877 s each on 4 vCPUs (AMD EPYC, Intel Xeon).", "r²SCAN relaxation in VASP, 128 runs (164 atoms): 961 to 6,635 s each on 16 vCPUs (AMD EPYC, Intel Xeon).", "HSE06 single point in VASP, 4 runs (164 atoms): 1,147 to 1,885 s each on 16 vCPUs (AMD EPYC, Intel Xeon)."]}